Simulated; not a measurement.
{"formula": "Ra2AgF6", "space_group": "Cmce", "property": "relaxed structure and formation energy", "method": {"name": "r²SCAN", "program": "dft", "known_error": "On oxides and halides in our tests, it missed measured formation enthalpies by 0.07 eV per atom and volumes by 1% on average."}, "notes": ["A learned potential took the relaxation's first steps, and DFT finished it. No distortion of lower symmetry was looked for, except any that an order of spins or orbitals brings, so the crystal may be unstable against one.", "The values with spin–orbit coupling rest on a further run, with no atom moved and the spins started along c. All the others leave it out.", "The hull is built from a list of measured and predicted phases of these elements, in the same method. Most of those were relaxed by a learned potential and then loosely by DFT, which in a few left the potential's cell as it was.", "In our tests the cohesive energies of 22 transition metals missed by 0.4 eV per atom on average, and a compound carries its elements' errors in proportion.", "A label such as F1 counts that element's sites, in the structure's order.", "The formation energy is relative to fcc Ag, bcc Ra and F₂ molecules.", "Our list of phases has no other structure of this formula, so none was compared.", "Nearly all the compounds of Ra from which the hull is built are copies of like elements' compounds, so a missing competing phase is likelier than usual.", "Radium has no stable isotope, so this crystal is radioactive.", "r²SCAN can choose the wrong magnetic order, or give one to a crystal that really has none."], "caution": "Some of these results are doubtful; see the notes after them.", "structure": {"cell": {"a": 16.292, "b": 6.218, "c": 6.163}, "sites": [["Ag", "4a", 0, 0, 0], ["Ra", "8d", 0.3466, 0, 0], ["F", "8d", 0.1275, 0, 0], ["F", "8e", 0.25, 0.252, 0.25], ["F", "8f", 0, 0.1519, 0.3079]], "relaxed_in": "r²SCAN", "before_relaxation": {"source": "a guess, made by putting other elements into another crystal's structure, with its cell estimated from like compounds, by learned potentials and a fit to DFT's volumes", "space_group": "Cmce", "cell": {"a": 16.241, "b": 6.14, "c": 6.203}, "sites": [["Ag", "4a", 0, 0, 0], ["Ra", "8d", 0.352, 0, 0], ["F", "8d", 0.1426, 0, 0], ["F", "8e", 0.25, 0.2505, 0.25], ["F", "8f", 0, 0.1562, 0.3414]]}}, "values": {"formation_energy_eV_per_atom": -3.176, "energy_above_hull_meV_per_atom": 0, "cohesive_energy_eV_per_atom": 4.41, "band_gap_eV": 1.04, "gap_is_direct": false, "least_direct_gap_eV": 1.36, "density_g_per_cm3": 7.17, "volume_Å3_per_atom": 17.34, "magnetic_order": "ferromagnetic", "kind_of_order_is_decided_in_this_method": false, "net_moment_μB_per_formula_unit": 1.0, "formation_energy_with_spin_orbit_eV_per_atom": -3.174, "band_gap_with_spin_orbit_eV": 1.02, "dimensions_of_bonding": 3, "is_polar": false, "nearest_neighbours_Å": {"Ag–F": 2.08, "Ra–F": 2.69}, "neighbours": {"Ag": "6 F (2 at 2.08, 2 at 2.12 and 2 at 2.47 Å) [AgF₆ octahedron, uneven bonds]", "Ra": "10 F at 2.69 to 3.14 Å [1 more F at 3.57 Å]", "F1": "1 Ag at 2.08 Å and 4 Ra (2 at 3.11 and 2 at 3.14 Å)", "F2": "4 Ra (2 at 2.69 and 2 at 2.70 Å)", "F3": "2 Ag at 2.12 and 2.47 Å (145° apart) and 2 Ra at 2.92 Å"}, "shortest_distances_of_other_pairs_Å": {"Ag–Ra": 3.97}, "lowest_mixture_of_other_formulas": [{"formula": "RaAgF4", "space_group": "I4/mcm", "share_of_atoms": 0.667, "formation_energy_eV_per_atom": -2.706, "structure_is_by_analogy": true}, {"formula": "RaF2", "space_group": "Fm-3m", "share_of_atoms": 0.333, "formation_energy_eV_per_atom": -4.072}], "energy_above_that_mixture_meV_per_atom": -15}, "notes_on_the_results": {"notes": ["Through its 6 F, Ag shares edges with 8 Ra, and corners with 4 Ag (Ag–F–Ag 145°). Through its 10 F, Ra shares faces with 4 Ra, edges with 4 Ag and 5 Ra, and corners with 4 Ra.", "The magnetic order is undecided, since the lowest states are too close to rank with confidence.", "The band gap runs from the top of the valence bands at Γ in the majority spin to the bottom of the conduction bands at a point near k = (1, 0.37, 0) in the other. The least direct gap within one spin lies at a point near k = (1, 0.27, 0.06). Here k is in the reciprocal axes of the conventional cell.", "Without a U, the gap in r²SCAN of a compound with moments on an open d shell can be several times too narrow."]}, "run_times": {"relaxation_and_ground_state": ["The learned potential PET-MAD, first guess at the structure, which DFT may not use (18 atoms): 14 s on 4 vCPUs (AMD EPYC).", "r²SCAN single point, 8 runs: from 19 s (18 atoms, 36 k-points, light settings) to 1.7 min (36 atoms, 16 k-points, spin-polarised, light settings) on 4 vCPUs (Intel Xeon), summing to 8.0 min.", "r²SCAN single point, 7 runs (spin-polarised): from 21 s (36 atoms, 18 k-points, light settings) to 2.9 min (72 atoms, 16 k-points, light settings) on 16 vCPUs, summing to 7.5 min.", "r²SCAN relaxation (18 atoms, 120 k-points, spin-polarised, 11 steps): 4.5 min on 16 vCPUs (Intel Xeon).", "r²SCAN single point with band energies, 5 runs (18 atoms, spin-polarised): from 22 s (24 k-points, bands at 17 k-points) to 53 s (120 k-points, bands at 10 k-points) on 16 vCPUs (Intel Xeon), summing to 3.5 min.", "r²SCAN+SOC single point with band energies (18 atoms, 24 k-points, bands at 17 k-points): 1.9 min on 16 vCPUs (Intel Xeon).", "Together these used 5.2 vCPU-hours."]}}